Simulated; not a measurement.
{"material": "amorphous Sb₂₂Ge₂₀Se₅₈", "nominal_atomic_percent": {"Ge": 20.0, "Sb": 22.0, "Se": 58.0}, "how_its_cells_were_made": "A learned potential (a NEP) cooled 6 melts of about 100 atoms (starting temperature 1200 K) at 0.7 K/ps, under 0.3 GPa, and another, PET-MAD, annealed them. VASP, in r²SCAN+rVV10 without spin, then relaxed each glass's atoms and volume at 0 K. The melts were cooled under a load, which was chosen to bring six trial glasses near their measured densities. So fast a quench leaves more disorder than a real glass has, and the composition may really crystallise or unmix.", "cell": "Number 5 of 6. One cell's values scatter about the glass's.", "atoms_in_the_cell": {"Ge": 20, "Sb": 22, "Se": 58}, "structure": {"method": "A learned potential's quench, last relaxed in r²SCAN+rVV10 by our DFT code.", "cubic_cell_side_angstrom": 14.448, "positions_angstrom": {"Ge": [[10.78, 1.84, 2.38], [8.01, 5.66, 3.88], [6.01, 8.35, 5.33], [11.26, 5.68, 2.63], [12.02, 12.99, 5.68], [8.65, 8.34, 11.44], [12.02, 6.97, 11.07], [3.02, 4.12, 12.32], [14.0, 4.64, 4.77], [7.4, 11.14, 2.45], [12.22, 3.25, 13.36], [1.04, 12.46, 4.01], [1.87, 1.77, 9.96], [2.86, 10.61, 11.13], [10.55, 12.26, 7.68], [13.09, 11.99, 1.28], [9.0, 14.22, 7.41], [11.67, 0.33, 9.56], [3.02, 0.59, 2.36], [9.25, 4.73, 11.09]], "Sb": [[7.23, 6.16, 6.45], [4.79, 13.38, 14.38], [13.63, 9.42, 5.59], [5.9, 6.09, 10.1], [7.25, 3.18, 6.01], [10.37, 13.78, 14.13], [6.14, 10.44, 9.93], [5.18, 1.32, 8.47], [7.7, 2.22, 13.82], [10.38, 8.7, 6.74], [8.09, 7.44, 1.87], [1.32, 6.0, 7.47], [0.35, 6.46, 13.09], [1.93, 7.96, 4.19], [11.44, 2.38, 6.48], [3.94, 4.52, 2.81], [5.53, 12.48, 5.05], [4.45, 0.71, 12.09], [1.98, 10.42, 2.52], [13.22, 1.42, 11.41], [14.28, 10.23, 12.63], [4.22, 7.25, 0.28]], "Se": [[10.89, 9.09, 11.12], [11.24, 12.51, 9.97], [0.78, 3.9, 13.12], [10.91, 5.49, 9.57], [6.69, 13.64, 7.77], [2.27, 13.47, 0.74], [10.64, 7.74, 1.65], [1.87, 4.52, 5.34], [13.63, 12.61, 13.48], [2.51, 14.23, 4.59], [7.75, 7.83, 9.3], [12.11, 6.09, 13.25], [2.07, 2.72, 2.05], [2.06, 8.42, 6.77], [12.65, 9.22, 7.98], [7.35, 0.27, 12.32], [5.35, 0.63, 1.88], [4.48, 12.3, 10.91], [2.25, 6.13, 1.51], [13.9, 13.69, 2.74], [4.46, 7.57, 3.64], [8.53, 6.32, 12.73], [12.25, 1.03, 0.39], [7.41, 3.94, 9.82], [4.84, 2.35, 6.1], [9.78, 0.75, 5.26], [10.74, 12.02, 1.57], [2.34, 10.06, 13.39], [10.28, 5.45, 4.76], [1.71, 0.6, 12.0], [8.69, 0.62, 1.27], [7.95, 9.08, 3.97], [10.34, 4.02, 1.22], [13.24, 5.89, 6.63], [8.0, 12.6, 4.36], [0.7, 11.15, 10.34], [14.33, 7.18, 10.56], [10.0, 2.74, 12.22], [13.09, 2.49, 4.38], [5.73, 5.27, 0.93], [7.27, 3.42, 3.42], [14.24, 2.86, 9.54], [13.62, 5.87, 2.75], [4.87, 5.99, 7.76], [7.25, 9.99, 12.35], [12.92, 0.36, 7.4], [4.51, 2.84, 13.6], [8.91, 10.56, 7.74], [13.87, 9.84, 1.87], [9.62, 1.48, 8.96], [11.26, 10.07, 4.71], [5.26, 10.27, 6.52], [0.03, 11.88, 6.17], [3.33, 3.7, 9.99], [4.94, 11.28, 2.78], [2.78, 0.37, 8.24], [3.31, 6.49, 12.33], [4.0, 8.93, 9.9]]}}, "density": {"method": "The volume that VASP's r²SCAN+rVV10 gave after the learned potential's quench.", "known_error": "It was about 4% under the measured density in 32 chalcogenide glasses and films.", "g_per_cm3": 4.8}, "thermal_conductivity": {"method": "Calculated by the harmonic theory of Allen and Feldman, in r²SCAN+rVV10 without spin, by our plane-wave PAW DFT code. That relaxed the cell's atoms again at its volume, to 0.003 eV/Å, and found its force constants by perturbation theory, at 300 eV and Γ. They were interpolated to 4×4×4 wavevectors, with the long-ranged forces of the Born charges. A mode's diffusivity sums its couplings to the others by the heat flux, and we gave that sum's delta function a Gaussian's standard deviation of 0.37 meV, which is four spacings of the lower half of the modes. The modes have Bose–Einstein statistics, and the structure is frozen at every temperature. Anharmonicity, the long free paths of sound waves, any electrons' heat and a film's interfaces are left out.", "known_error": "It usually reads low, and it failed its check on changes. For about 35 chalcogenide glasses and films at room temperature, it gave a median of about 0.75 of the measured value, and 0.6 to 1.15 for eight in ten. Most bulk selenides read about 0.7, as did Ge₂Sb₂Te₅, the best-measured film, while one laboratory's films and two Te-rich glasses mostly read high. It followed the changes among bulk Ge–Ga–Se glasses, but among like tellurides it did worse than assuming none. Other temperatures are unchecked, and many such glasses soften or crystallise below 600 K.", "at_300_k_w_per_m_k": 0.139, "along_x_y_and_z_at_300_k_w_per_m_k": [0.168, 0.141, 0.108], "by_temperature_w_per_m_k": {"100 K": 0.125, "150 K": 0.133, "200 K": 0.136, "250 K": 0.138, "300 K": 0.139, "400 K": 0.14, "500 K": 0.14, "600 K": 0.141}}, "dielectric_response": {"method": "Perturbation theory in r²SCAN+rVV10 by our DFT code, on one shifted k-point, with the ions' part from the harmonic modes at Γ. One soft mode can dominate that part in a cell.", "known_error": "These weren't checked against measurements, and defect levels in a quenched cell's gap can inflate them. In 99 chalcogenide cells the electronic constant was a median 6% above that of a method in VASP, and the static one 9%. In this cell, the program warned that the k-points may be too few for this response.", "electronic_dielectric_constant": 9.93, "static_dielectric_constant": 18.2, "mean_born_charges_e": {"Ge": 2.31, "Sb": 2.46, "Se": -1.73}}, "run_times": ["r²SCAN+rVV10 relaxation, perturbation theory with a field and Allen–Feldman sums in our DFT code (100 atoms): 1,056 s on 16 vCPUs (AMD EPYC)."]}